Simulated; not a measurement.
{"material": "Yb on Ga₂AsSb(110)", "family": "semiconductors under one contact", "design": {"semiconductor": "Ga2AsSb", "face": "(110)", "contact": "Yb"}, "name": "Yb on Ga₂AsSb(110)", "semiconductor": "Ga2AsSb", "semiconductor_face": "(110)", "contact": "Yb", "contact_structure": "fcc", "contact_space_group": "Fm-3m", "spin": "none, so any magnetic order is left out", "terminating_element": null, "segregated_element": null, "method": "Periodic cells of alternating semiconductor and contact, each with two interfaces and its own orientation of the contact, which takes the strain. The learned potential PET-MAD chose each cell's endings and arrangement. Our DFT code then relaxed all but the semiconductor's middle in r²SCAN (PAW, 480 eV). A barrier joins r²SCAN's Fermi level to the bulk's HSE06 band edges through the electrostatic potential in that middle, with spin–orbit coupling in the valence edge. It and the interface energy are means of the cell's two interfaces. The interface energy is against the bulk semiconductor and the strained contact, whose strain energy is r²SCAN's, at the chemical potentials given, which are in the middle of any range that is left free, and against the pure element for any added atoms. What any stress in that crystal adds to their difference is taken out. The comparison with measurements doesn't test that strain energy. The interface energy with no reservoir has each cell at the potentials that favour it least, of those that the two crystals allow with the difference between the two mixed elements held as given. A relaxation has settled once its forces are under 0.12 eV/Å and the next step promises under 0.03 eV, or once they are under 0.35 eV/Å and two steps have gained under 0.03 eV.", "check_against_measurements": {"summary": "The calculated electron barriers were compared with 84 published values, for cleanly laid metals and a few silicides on 16 semiconductors, and their difference between two semiconductors under one contact was 0.42 eV off (root mean square), or 0.38 eV without two partly finished cases. Diamond, SiC, GaN and ZnO were then set aside, as their barriers had been 0.6 to 1.2 eV off in separate checks of changing the contact, and on the other eleven it was 0.30 eV off, against 0.58 eV for predicting none, with barriers that were 0.16 eV too low on average, and nearly 0.4 eV on ZnS, ZnTe and CdTe. The difference between two contacts on one III–V crystal was worse than predicting none, and so was that between two nitrides or other such compounds on Si or Ge. On Ge, counting a later comparison, six of the seven contacts that were calculated under 0.35 eV measure 0.49 to 0.60. The ordered alloys, InAs, GaSb, AlSb, AlP, BP, BAs, BeTe, CdSe, the polar faces of CdS, compound contacts on any of these but Si and Ge, hole barriers, interface energies and the effect of changing the face are unchecked.", "properties": {"electron barrier": {"bar": "missed, with an error in a change of 0.42 eV, against a bar of 0.40 and 1.50 for predicting no change, once two partly finished cases are counted", "least_change_taken_as_resolved": "0.45 eV"}}, "failed": {"a barrier's change between two contacts on one III–V crystal": "an error in a change of 0.22 eV, against a bar of 0.40 and 0.17 for predicting no change", "a barrier's change between two nitrides or other such compounds on Si or Ge": "an error in a change of 0.36 eV, against a bar of 0.40 and 0.26 for predicting no change"}}, "notes": ["arsenic's chemical potential is against its layers as r²SCAN relaxed them, which lie much further apart than in grey arsenic", "every interface is clean and at 0 K; the search lets the outer 3 to 4 Å of each crystal mix, which for a reactive metal can take up most or all of the contact, as that may be only 11 Å thick", "the search is short and can miss the lowest arrangement, and the barriers have no image lowering or band bending", "the k-mesh is shifted to leave out the zone's centre, so states at a band's very edge aren't sampled; a negative barrier means that the Fermi level lies in the band, and its size is rough", "VASP supplied the band edges' small steps from the k-mesh to the true extrema, and the spin–orbit shift", "the two mixed elements' chemical potentials differ as the energies of formation of GaAs and GaSb do, or as nearly as the contact allows", "Ga₂AsSb is an ordered crystal, which stands for the alloy with equal parts", "a parent compound's calculated gap is 0.2 to 0.4 eV too narrow, so this crystal's is probably narrower than the real alloy's"], "caution": "Some of these results are doubtful; see the notes after them.", "electron_barrier_eV": 0.12, "hole_barrier_eV": 0.29, "hse06_band_gap_eV": 0.41, "interface_energy_J_per_m2": -2.06, "interface_energy_with_no_reservoir_J_per_m2": -1.99, "values_are": "means over the cells", "cells_without_a_result": 0, "barrier_standard_error_eV": 0.14, "barrier_standard_error_is": "from the 0.14 eV by which such a contact's cells usually scatter", "chemical_potentials_against_the_elements_eV": {"Ga": -0.2, "As": -0.63, "Sb": -0.2, "Yb": 0.0}, "cells": [{"contact_face": "(110)", "contact_strains_percent": [-1.7, -1.7], "area_angstrom2": 74.0, "formula": "As18Ga36Sb21Yb26", "electron_barrier_eV": 0.12, "hole_barrier_eV": 0.29, "interface_energy_J_per_m2": -2.06, "rough_electron_barriers_at_the_semiconductors_upper_and_lower_faces_from_the_field_in_its_middle_eV": [0.26, -0.02], "k_mesh": [4, 4, 1], "largest_force_eV_per_angstrom": 0.042, "relaxation_settled": true, "thickest_mixed_layer_angstrom": 5.1, "contact_atoms": 26, "contact_atoms_over_3.6_angstrom_from_the_semiconductors": 1, "structure_from_the_learned_potential": {"lattice_angstrom": [[4.176, 5.905, 0.0], [-8.351, 5.905, 0.0], [0.347, -5.389, 39.477]], "species": ["Sb", "Sb", "Sb", "Yb", "Yb", "Yb", "Yb", "Yb", "Sb", "Ga", "Sb", "Ga", "Yb", "Ga", "As", "Ga", "As", "Ga", "As", "Ga", "Ga", "Ga", "Ga", "Sb", "Sb", "Sb", "As", "Ga", "As", "Ga", "As", "Ga", "Ga", "Sb", "Ga", "Sb", "Ga", "Sb", "As", "Ga", "As", "Ga", "As", "Ga", "Ga", "Sb", "Ga", "Sb", "Ga", "Sb", "As", "Ga", "As", "Ga", "As", "Ga", "Ga", "Sb", "Ga", "Sb", "Ga", "Sb", "As", "As", "As", "Ga", "Ga", "Ga", "Ga", "Ga", "Yb", "Sb", "Sb", "Sb", "Ga", "Ga", "Yb", "Ga", "Yb", "Yb", "Sb", "As", "Yb", "Yb", "Ga", "As", "As", "Yb", "Yb", "Yb", "Yb", "Yb", "Yb", "Yb", "Yb", "Yb", "Yb", "Yb", "Yb", "Yb", "Yb"], "cartesian_positions_angstrom": [[-1.069, 1.039, -16.769], [-4.994, 4.28, -16.76], [-1.054, 5.729, -14.922], [-4.198, 6.56, -14.635], [1.862, 5.906, -14.022], [0.576, 2.635, -14.552], [-0.178, 8.918, -13.687], [-3.531, 11.573, -11.77], [2.627, 8.128, -12.0], [-4.519, 5.582, -11.726], [-2.871, 8.316, -12.013], [-5.606, 7.904, -11.942], [-1.445, 5.458, -11.777], [1.135, 3.896, -11.74], [-4.172, 4.466, -9.457], [-2.031, 3.061, -9.453], [0.034, 4.482, -9.325], [-6.146, 8.947, -9.457], [-4.219, 10.47, -9.191], [-2.197, 9.08, -9.429], [-4.176, 5.798, -7.32], [0.018, 5.836, -7.26], [-4.187, 11.769, -7.188], [-2.085, 7.386, -7.389], [2.08, 7.419, -7.341], [-6.258, 7.384, -7.347], [-4.176, 4.429, -5.22], [-2.088, 8.96, -5.22], [-4.176, 10.334, -5.22], [2.088, 3.055, -5.22], [0.0, 4.429, -5.22], [-2.088, 3.055, -5.22], [-4.176, 5.803, -3.132], [-2.088, 7.381, -3.132], [-4.176, 11.708, -3.132], [-6.264, 7.381, -3.132], [0.0, 5.803, -3.132], [2.088, 7.381, -3.132], [-4.176, 4.429, -1.044], [-2.088, 8.96, -1.044], [-4.176, 10.334, -1.044], [2.088, 3.055, -1.044], [0.0, 4.429, -1.044], [-2.088, 3.055, -1.044], [-4.176, 5.803, 1.044], [-2.088, 7.381, 1.044], [-4.176, 11.708, 1.044], [-6.264, 7.381, 1.044], [0.0, 5.803, 1.044], [2.088, 7.381, 1.044], [-4.176, 4.429, 3.132], [-2.088, 8.96, 3.132], [-4.176, 10.334, 3.132], [2.088, 3.055, 3.132], [0.0, 4.429, 3.132], [-2.088, 3.055, 3.132], [-4.176, 5.803, 5.22], [-2.088, 7.381, 5.22], [-4.176, 11.708, 5.22], [-6.264, 7.381, 5.22], [0.0, 5.803, 5.22], [2.088, 7.381, 5.22], [-0.021, 4.488, 7.292], [-4.132, 4.4, 7.199], [-4.226, 10.368, 7.283], [-2.112, 9.022, 7.31], [-2.016, 3.014, 7.346], [-6.325, 8.949, 7.336], [-3.945, 5.698, 9.231], [-4.127, 11.575, 9.45], [0.496, 4.645, 10.157], [-6.229, 7.382, 9.624], [-2.198, 7.805, 9.658], [-2.093, 1.742, 9.744], [-3.798, 9.651, 11.165], [-2.677, 4.192, 10.92], [-0.369, 7.877, 12.235], [-5.916, 8.712, 12.48], [-3.943, 6.633, 12.05], [-0.072, 0.905, 12.358], [1.21, 5.129, 13.253], [-1.812, 10.568, 12.807], [-1.845, 4.289, 13.865], [-4.006, 9.792, 14.665], [-0.725, 9.468, 14.92], [-2.446, 7.118, 14.877], [-0.257, 0.954, 15.435], [-5.629, 6.505, 15.232], [0.977, 7.123, 15.89], [-1.874, 8.787, 17.705], [3.858, 6.024, 18.352], [-2.969, 5.142, 17.359], [0.9, 3.505, 16.131], [0.18, 4.854, 19.395], [-5.312, 8.031, 19.058], [-2.93, 2.583, 20.359], [-5.998, 4.766, 21.095], [0.331, 1.843, 21.998], [-3.347, 4.665, 24.043], [2.702, 4.638, 22.036], [-2.255, 6.939, 21.129]]}, "structure_relaxed_in_r2scan": {"lattice_angstrom": [[4.176, 5.905, 0.0], [-8.351, 5.905, 0.0], [0.202, -5.362, 38.246]], "species": ["Sb", "Sb", "Sb", "Yb", "Yb", "Yb", "Yb", "Yb", "Sb", "Ga", "Sb", "Ga", "Yb", "Ga", "As", "Ga", "As", "Ga", "As", "Ga", "Ga", "Ga", "Ga", "Sb", "Sb", "Sb", "As", "Ga", "As", "Ga", "As", "Ga", "Ga", "Sb", "Ga", "Sb", "Ga", "Sb", "As", "Ga", "As", "Ga", "As", "Ga", "Ga", "Sb", "Ga", "Sb", "Ga", "Sb", "As", "Ga", "As", "Ga", "As", "Ga", "Ga", "Sb", "Ga", "Sb", "Ga", "Sb", "As", "As", "As", "Ga", "Ga", "Ga", "Ga", "Ga", "Yb", "Sb", "Sb", "Sb", "Ga", "Ga", "Yb", "Ga", "Yb", "Yb", "Sb", "As", "Yb", "Yb", "Ga", "As", "As", "Yb", "Yb", "Yb", "Yb", "Yb", "Yb", "Yb", "Yb", "Yb", "Yb", "Yb", "Yb", "Yb", "Yb"], "cartesian_positions_angstrom": [[-1.045, 1.074, -16.486], [-5.014, 4.096, -16.362], [-1.018, 5.817, -14.654], [-4.22, 6.485, -14.454], [1.896, 5.852, -13.921], [0.534, 2.645, -14.298], [-0.158, 8.816, -13.481], [-3.547, 11.718, -11.62], [2.558, 8.025, -11.95], [-4.641, 5.572, -11.668], [-2.911, 8.329, -12.053], [-5.667, 7.977, -12.032], [-1.624, 5.333, -11.631], [1.054, 4.017, -11.71], [-4.156, 4.46, -9.442], [-2.013, 3.034, -9.431], [0.03, 4.457, -9.319], [-6.133, 8.877, -9.516], [-4.227, 10.45, -9.203], [-2.194, 9.082, -9.445], [-4.181, 5.797, -7.306], [0.018, 5.826, -7.262], [-4.172, 11.75, -7.191], [-2.084, 7.386, -7.392], [2.088, 7.398, -7.322], [-6.258, 7.388, -7.344], [-4.176, 4.429, -5.22], [-2.088, 8.96, -5.22], [-4.176, 10.334, -5.22], [2.088, 3.055, -5.22], [0.0, 4.429, -5.22], [-2.088, 3.055, -5.22], [-4.176, 5.803, -3.132], [-2.088, 7.381, -3.132], [-4.176, 11.708, -3.132], [-6.264, 7.381, -3.132], [0.0, 5.803, -3.132], [2.088, 7.381, -3.132], [-4.176, 4.429, -1.044], [-2.088, 8.96, -1.044], [-4.176, 10.334, -1.044], [2.088, 3.055, -1.044], [0.0, 4.429, -1.044], [-2.088, 3.055, -1.044], [-4.176, 5.803, 1.044], [-2.088, 7.381, 1.044], [-4.176, 11.708, 1.044], [-6.264, 7.381, 1.044], [0.0, 5.803, 1.044], [2.088, 7.381, 1.044], [-4.176, 4.429, 3.132], [-2.088, 8.96, 3.132], [-4.176, 10.334, 3.132], [2.088, 3.055, 3.132], [0.0, 4.429, 3.132], [-2.088, 3.055, 3.132], [-4.176, 5.803, 5.22], [-2.088, 7.381, 5.22], [-4.176, 11.708, 5.22], [-6.264, 7.381, 5.22], [0.0, 5.803, 5.22], [2.088, 7.381, 5.22], [-0.032, 4.488, 7.297], [-4.142, 4.381, 7.204], [-4.225, 10.356, 7.275], [-2.124, 8.996, 7.34], [-2.027, 2.978, 7.397], [-6.33, 8.943, 7.368], [-3.924, 5.594, 9.302], [-4.151, 11.565, 9.446], [0.484, 4.592, 10.077], [-6.26, 7.421, 9.705], [-2.218, 7.825, 9.716], [-2.152, 1.68, 9.772], [-3.757, 9.631, 11.175], [-2.462, 4.152, 11.034], [-0.383, 8.074, 12.15], [-5.874, 8.727, 12.564], [-3.948, 6.54, 11.968], [-0.022, 0.78, 12.237], [1.196, 5.209, 13.049], [-1.875, 10.634, 12.742], [-1.729, 4.342, 13.901], [-3.862, 9.737, 14.553], [-0.547, 9.624, 14.802], [-2.575, 7.006, 14.682], [-0.21, 1.068, 15.151], [-5.679, 6.578, 15.003], [1.085, 7.093, 15.542], [-1.802, 8.444, 17.243], [3.837, 5.991, 17.832], [-3.25, 5.107, 17.104], [1.104, 3.515, 15.723], [0.047, 4.914, 18.78], [-5.229, 8.167, 18.611], [-2.954, 2.514, 19.988], [-6.016, 4.759, 20.4], [0.317, 1.798, 21.074], [-3.463, 4.607, 23.346], [2.53, 4.665, 21.245], [-2.215, 7.016, 20.64]]}}], "notes_on_the_results": {"notes": ["in cell 1 the two interfaces together are rich in the semiconductor's anions, as the search could choose among a face's endings and add atoms; a real contact with fewer to draw on could have another barrier", "Yb's 4f shell is in the valence; the metal's lattice, and so the strain energy that the interface energy rests on, depends on how that shell is treated", "a thin film of so reactive a metal may not keep the strain whose energy is taken out of the interface energy, and that strain energy is worth under 0.01 J/m², or under 1% of the interface energy", "at electron barriers under 0.19 eV the Fermi level is inside r²SCAN's own conduction band, whose electrons may hold the barrier up", "in its cell the two crystals have mixed, so the interface isn't abrupt: the barrier there is that of the mixed layer found, and not of the contact's own crystal and face, and the interface energy includes the heat of that reaction, as far as this thin cell and short search let it go", "the search could add or remove atoms at the chemical potentials given, as if from a reservoir, and the interface energy includes what that gained; had the two crystals been their only source, with pure elements left over or the alloy's proportions shifted, the same cells would give −1.99 J/m², or less if those elements reacted in turn", "in cell 1 the thin contact has sheared, changed its structure or lost its order, as most atoms in its middle have left its crystal's sites, and the interface energy includes what that gained", "the learned potential has this contact's own cell up to 9% from r²SCAN's, so its choice of cells is less sure"]}, "run_times": ["structure search with the learned potential PET-MAD (101 atoms): 382 s on 16 vCPUs (AMD EPYC).", "r²SCAN relaxation in our DFT code (101 atoms): 1,956 s on 16 vCPUs (AMD EPYC).", "r²SCAN single point in our DFT code (101 atoms): 1,949 s on 16 vCPUs (AMD EPYC).", "r²SCAN relaxation of the bulk contact, strained and unstrained, in our DFT code (1 atoms): 22 s on 4 vCPUs (AMD EPYC)."]}